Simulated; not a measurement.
{"formula": "Ba4TiN4", "space_group": "P-1", "property": "point defect", "of": {"defect": "interstitial Ba"}, "method": {"name": "HSE06 supercell at one k-point, with the atoms held where r²SCAN left them after a search in PBEsol, and corrected for its size", "program": "VASP 6.6.1, with our DFT code for the band gap and the permittivities, and pydefect 0.10.1 for the correction"}, "notes": ["Charges from +2 to 0 were calculated, in a supercell of 54 atoms whose images lie 10.7 Å apart. There, at one mean-value k-point, away from Γ, VASP relaxed seven defect structures with PBEsol, and then, with r²SCAN, the best at each charge that the defect held. A relaxation stops, often at its first step in the second functional, once it is predicted to gain under 4 meV more in the first or 8 meV in the second, and that gain is counted. One that runs out of steps may have up to 50 meV left. The size correction (after Kumagai and Oba) uses a static permittivity of 21 to 31 by axis.", "Only its likeliest places were calculated, so a lower one may have been missed. Only the nearest neighbours are listed, so longer bonds may be left out.", "The remaining notes are on the crystal's structure and ground state.", "The gap in r²SCAN is typically 20 to 30% too narrow, by our tests."], "caution": "Some of these results are doubtful; see the notes after them.", "structure": {"cell": {"a": 6.716, "b": 6.79, "c": 9.646, "alpha": 72.2, "beta": 79.42, "gamma": 66}, "sites": [["Ba", "2i", 0.2114, 0.005, 0.0617], ["Ba", "2i", 0.2471, 0.7304, 0.4604], ["Ba", "2i", 0.2697, 0.0766, 0.6542], ["Ba", "2i", 0.2914, 0.5245, 0.8797], ["Ti", "2i", 0.2312, 0.3381, 0.2562], ["N", "2i", 0.035, 0.1746, 0.3177], ["N", "2i", 0.0755, 0.6388, 0.1373], ["N", "2i", 0.4004, 0.3141, 0.4113], ["N", "2i", 0.4591, 0.1807, 0.1267]], "relaxed_in": "r²SCAN", "starting_structure": "a calculated one from the Materials Project"}, "values": {"host_band_gap_eV": 1.67, "stable_charges": [2, 1, 0], "further_charges_may_be_stable": true, "transition_levels": [{"charges": "+2/+1", "above_valence_band_eV": 0.97, "below_conduction_band_eV": 0.7}, {"charges": "+1/0", "above_valence_band_eV": null, "below_conduction_band_eV": null}]}, "ground_state": {"method": "r²SCAN", "program": "our DFT code", "energy_above_hull_meV_per_atom": 44, "magnetic_order": "none"}, "notes_on_the_results": {"notes": ["VASP then ran HSE06 on three of the defect's structures and on the perfect cell, with the atoms held. Those are the states that were stable in r²SCAN or might become so, and the hybrid hasn't tested any other charge. The valence-band top is the perfect cell's highest level, moved by r²SCAN's step from its k-point to the true top, and the gap of 1.7 eV is HSE06's by our DFT code.", "A carrier is widely spread in the hybrid. In so small a cell its exchange with itself and the size correction then make its level too deep, so that isn't settled.", "As the Fermi level rises through the gap, the defect's charge goes from +2 to +1, then 0. (+2/+1) lies 0.97 eV above the valence-band top and 0.70 eV below the conduction-band bottom. (+1/0) isn't settled, and came out 1.66 eV above the valence-band top and 0.02 eV below the conduction-band bottom. No negative state was found to be stable in the gap.", "Counting from the valence-band top, the study from r²SCAN's energies, in the same gap, has (+2/+1) at 0.99 eV; (+1/0) not settled.", "At a charge of +2, it has 4 N at 2.63 to 2.89 Å, 2 Ti at 2.77 to 3.18 Å and 2 Ba at 3.11 to 3.19 Å, and 2 Ba atoms have moved 0.6 to 0.7 Å away from it. At a charge of +1, with one unpaired electron and 68% of the atoms' spin on five Ba, it has 4 N at 2.64 to 2.88 Å, 1 Ti at 2.78 Å and 2 Ba at 3.06 to 3.19 Å, and 2 Ba atoms have moved 0.7 Å away from it. At a charge of 0, it has 4 N at 2.63 to 2.90 Å, 1 Ti at 2.79 Å and 2 Ba at 3.06 to 3.18 Å, and 2 Ba atoms have moved 0.7 Å away from it.", "At a charge of 0 a carrier has a wide orbital, which in so small a cell gains up to 0.11 eV too much by exchange with itself, so it may be bound that much less.", "No run was made at a negative charge, since the search stops where PBEsol shows no level of the defect's own for more electrons, so such a state isn't ruled out."], "on_the_method": {"known_error": "This sort of defect wasn't checked systematically, but donors' levels deeper than 0.1 eV were 0.3 eV from measured ones on average, and anion vacancies' 0.5 eV."}}, "run_times": {"this_property": ["Our DFT code, r²SCAN single point (18 atoms, 24 k-points): 18 s on 4 vCPUs (Intel Xeon).", "Our DFT code, HSE06 single point with band energies (18 atoms, 48 k-points, bands at 1 k-point): 2.6 min on 32 vCPUs (Intel Xeon).", "Our DFT code, r²SCAN single point with band energies (18 atoms, 60 k-points, bands at 4 k-points): 10 s on 16 vCPUs (Intel Xeon).", "Our DFT code, r²SCAN DFPT Γ-point phonons, permittivity and Born charges with their ground state (18 atoms, 75 k-points, further k-points of its own for the field's response): 91 s on 16 vCPUs (AMD EPYC).", "pydefect, finite-size charge corrections, 9 runs: 3 to 4 s each on 4 vCPUs, summing to 29 s.", "Its runs, timed or not, include those on the perfect crystal, and the semilocal search for the defect's structures."]}}